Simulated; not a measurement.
{"material": "amorphous Zr₃₇La₃₄Al₂₉ oxide", "family": "amorphous high-κ oxides", "design": {"base": "Al", "second": "Zr", "second_percent": 37, "third": "La", "third_percent": 34, "fourth": null, "fourth_percent": 0, "nitrogen": 0}, "nominal_atomic_percent": {"Al": 10.8, "La": 12.66, "O": 62.76, "Zr": 13.78}, "method": "One cell of this glass, which learned potentials quenched from the melt and DFT then relaxed. One cell's values scatter about the glass's. Springs kept the hot anions from pairing. So fast a quench leaves more disorder than a real glass has, and the composition may really crystallise or unmix. VASP then calculated the cells in r²SCAN+rVV10 at one k-point, without spin. A cell counts as relaxed if no force is over 0.15 eV/Å. A learned potential proposes how the ions follow a strain or a field, and directions in which it slides are pinned. That can leave one cell's modulus a fifth too high. The moduli are Voigt's averages, an upper bound. Neighbours are counted within 1.32 times the cation's usual distance to its three nearest anions, and their means are over the cations. The mean bond length averages each kind of bond's median. The formation energy is from the elements' crystals and molecules, whose runs had their own cutoff and k-meshes, with no correction. The electrons' responses are plain r²SCAN's. The spectrum is of independent electrons on a finer mesh, with the empty bands raised by HSE06's shift. Tauc's line is fitted where α is 30,000 to 200,000 per cm, and no gap is given where it ends well below the cells' lowest transitions. The index is at 633 nm, from ε∞ in a finite field, with that spectrum's dispersion.", "check_against_measurements": {"summary": "Against measurements on dense films and bulk glasses of oxides and oxynitrides, this method's mean error, and its root-mean-square error in a change, were: density 1% low and 5% (45 cases); Young's modulus 18% low and 21% (29 cases); index 1% high and 3% (34 cases); dielectric constant κ 3% low and 37% (76 cases); Tauc gap 13% low and 23% (31 cases, and 1 with no value). Over amorphous materials of all sorts, they were 1% high and 2% for 50 bond lengths, and 1% high and 13% for 53 coordination numbers. No formation energy or thermal conductivity was compared.", "properties": {"density": {"bar": "met", "least_change_taken_as_resolved": "12%"}, "Young's modulus": {"bar": "missed, with an error in a change of 21% (23% among films), against a bar of 11% and 64% for predicting no change", "least_change_taken_as_resolved": "26%"}, "refractive index": {"bar": "missed, with an error in a change of 4.1% among films, against a bar of 3.5% and 19% for predicting no change", "least_change_taken_as_resolved": "7%"}, "dielectric constant κ": {"bar": "missed, with an error in a change of 37% (45% among films), against a bar of 15% and 90% for predicting no change", "least_change_taken_as_resolved": "57%"}, "Tauc gap": {"bar": "missed, with an error in a change of 23%, against a bar of 9% and 39% for predicting no change", "least_change_taken_as_resolved": "26%"}, "mean bond length": {"bar": "missed, with an error in a change of 2.7% among films, against a bar of 2% and 22% for predicting no change", "least_change_taken_as_resolved": "4%"}, "mean coordination number": {"bar": "missed, with an error in a change of 13% (15% among films), against a bar of 10% and 69% for predicting no change", "least_change_taken_as_resolved": "17%"}}}, "known_limit": "In the comparison with measurements, five of nine films with much La or Zr had a calculated κ of 1.6 to 1.8 times the measured one, though two of LaLuO₃ had a third too little. So a rise in κ that comes from adding either may not be real.", "atoms_in_the_cell": {"Al": 11, "La": 13, "O": 64, "Zr": 14}, "density_g_per_cm3": 5.457, "youngs_modulus_gpa": 137.561, "mean_coordination": 6.316, "mean_bond_length_angstrom": 2.229, "formation_energy_ev_per_atom": -3.623, "static_dielectric_constant": 22.601, "refractive_index": 2.037, "tauc_gap_ev": 5.403, "bulk_modulus_gpa": 123.673, "shear_modulus_gpa": 52.32, "electronic_dielectric_constant": 4.031, "hse06_gap_between_levels_at_gamma_ev": 4.962, "failures": [], "structure_from_the_learned_potential": {"cubic_cell_side_angstrom": 11.009, "positions_angstrom": {"Al": [[2.78, 0.253, 10.329], [8.573, 3.579, 3.332], [3.45, 8.991, 3.729], [0.115, 8.05, 8.163], [9.863, 1.45, 4.183], [4.76, 9.36, 9.278], [6.306, 3.775, 9.791], [0.67, 7.796, 5.469], [3.365, 0.694, 2.02], [5.475, 1.131, 10.518], [1.145, 2.18, 8.149]], "La": [[6.091, 4.601, 5.377], [8.479, 2.318, 7.74], [0.954, 5.911, 2.642], [2.507, 7.879, 10.943], [0.483, 9.911, 2.731], [10.702, 4.646, 9.646], [7.946, 9.703, 8.919], [2.748, 10.351, 6.94], [2.619, 2.472, 4.866], [6.282, 9.38, 1.267], [3.111, 3.951, 10.9], [6.333, 0.234, 4.806], [8.326, 7.322, 3.778]], "O": [[1.291, 4.276, 6.023], [1.888, 3.759, 8.671], [6.414, 2.063, 9.145], [3.042, 9.738, 9.381], [7.072, 2.543, 3.838], [10.539, 2.646, 8.525], [8.198, 3.662, 10.315], [5.968, 10.466, 9.889], [9.544, 2.699, 5.35], [10.378, 4.136, 3.246], [5.039, 4.387, 3.087], [9.528, 4.898, 7.27], [7.737, 3.916, 1.74], [8.005, 8.475, 10.959], [10.614, 1.941, 0.386], [2.365, 1.947, 1.267], [3.059, 6.11, 9.314], [4.213, 0.14, 0.586], [6.026, 5.369, 10.727], [4.624, 4.075, 8.982], [0.52, 9.21, 6.731], [4.576, 1.421, 3.127], [1.61, 1.416, 6.671], [3.18, 5.935, 1.34], [0.412, 7.114, 9.715], [0.538, 1.288, 3.668], [1.228, 6.869, 7.067], [9.225, 0.129, 7.453], [6.696, 6.79, 1.929], [10.305, 8.764, 4.495], [9.306, 2.017, 2.57], [7.335, 9.422, 6.206], [4.465, 6.382, 7.052], [5.291, 2.908, 0.257], [4.788, 9.281, 7.561], [6.794, 1.065, 1.03], [10.464, 9.352, 9.409], [10.808, 6.391, 4.725], [0.77, 4.393, 0.693], [1.562, 10.478, 0.459], [4.519, 9.406, 5.044], [6.843, 4.842, 8.259], [9.431, 7.955, 7.472], [8.926, 0.096, 4.638], [9.404, 6.564, 1.61], [1.953, 3.82, 3.149], [1.4, 0.866, 9.314], [7.275, 6.695, 5.971], [0.691, 7.907, 1.412], [3.958, 1.321, 9.37], [7.0, 9.354, 3.358], [10.009, 9.946, 0.975], [4.142, 8.325, 2.25], [3.911, 3.789, 6.402], [6.449, 2.436, 6.491], [4.851, 7.94, 10.316], [4.257, 0.973, 6.257], [8.239, 4.977, 4.371], [1.992, 8.143, 4.306], [5.121, 6.78, 4.436], [8.795, 0.68, 10.077], [6.59, 7.6, 8.327], [8.895, 6.253, 9.896], [2.741, 10.519, 3.15]], "Zr": [[10.407, 4.562, 5.474], [0.552, 2.76, 2.076], [5.138, 6.26, 9.05], [2.633, 5.259, 7.375], [7.844, 5.663, 0.588], [4.824, 6.364, 2.514], [8.54, 2.029, 0.543], [10.827, 0.096, 10.433], [5.639, 8.016, 6.196], [9.387, 9.764, 6.066], [9.997, 8.007, 0.129], [5.834, 2.747, 2.277], [4.809, 2.335, 7.67], [8.158, 6.331, 7.805]]}}, "structure_relaxed_by_dft": {"cubic_cell_side_angstrom": 11.025, "positions_angstrom": {"Al": [[2.792, 0.247, 10.333], [8.573, 3.586, 3.335], [3.44, 9.004, 3.732], [0.127, 8.068, 8.172], [9.873, 1.452, 4.182], [4.776, 9.364, 9.288], [6.317, 3.784, 9.809], [0.666, 7.808, 5.469], [3.351, 0.686, 2.014], [5.485, 1.137, 10.535], [1.16, 2.188, 8.165]], "La": [[6.09, 4.615, 5.392], [8.494, 2.337, 7.755], [0.942, 5.926, 2.652], [2.526, 7.874, 10.961], [0.469, 9.928, 2.736], [10.706, 4.632, 9.682], [7.964, 9.712, 8.939], [2.751, 10.373, 6.969], [2.636, 2.472, 4.863], [6.273, 9.395, 1.247], [3.125, 3.971, 10.916], [6.336, 0.229, 4.809], [8.3, 7.336, 3.79]], "O": [[1.293, 4.288, 6.05], [1.9, 3.758, 8.7], [6.425, 2.068, 9.168], [3.056, 9.744, 9.401], [7.074, 2.545, 3.843], [10.567, 2.635, 8.555], [8.21, 3.668, 10.332], [5.976, 10.486, 9.893], [9.541, 2.704, 5.345], [10.381, 4.138, 3.255], [5.031, 4.388, 3.102], [9.535, 4.886, 7.286], [7.737, 3.922, 1.745], [8.031, 8.497, 10.978], [10.624, 1.954, 0.386], [2.378, 1.983, 1.298], [3.079, 6.122, 9.322], [4.215, 0.143, 0.58], [6.028, 5.375, 10.747], [4.637, 4.083, 8.987], [0.518, 9.233, 6.727], [4.576, 1.406, 3.125], [1.631, 1.428, 6.683], [3.187, 5.942, 1.331], [0.416, 7.121, 9.721], [0.537, 1.299, 3.665], [1.245, 6.901, 7.069], [9.214, 0.136, 7.46], [6.706, 6.811, 1.918], [10.307, 8.755, 4.502], [9.303, 2.02, 2.575], [7.345, 9.416, 6.2], [4.485, 6.371, 7.049], [5.297, 2.918, 0.256], [4.785, 9.264, 7.575], [6.789, 1.065, 1.025], [10.496, 9.367, 9.42], [10.821, 6.393, 4.742], [0.768, 4.407, 0.7], [1.576, 10.529, 0.468], [4.503, 9.4, 5.061], [6.855, 4.852, 8.283], [9.454, 7.965, 7.493], [8.96, 0.083, 4.633], [9.415, 6.579, 1.615], [1.935, 3.843, 3.174], [1.417, 0.858, 9.314], [7.294, 6.692, 5.992], [0.693, 7.922, 1.403], [3.968, 1.323, 9.384], [6.99, 9.401, 3.346], [10.042, 9.965, 0.962], [4.144, 8.333, 2.255], [3.912, 3.781, 6.418], [6.463, 2.45, 6.508], [4.874, 7.953, 10.338], [4.279, 0.958, 6.271], [8.236, 4.989, 4.368], [1.982, 8.141, 4.292], [5.175, 6.797, 4.428], [8.811, 0.669, 10.101], [6.608, 7.612, 8.339], [8.91, 6.266, 9.909], [2.729, 10.532, 3.157]], "Zr": [[10.422, 4.565, 5.483], [0.549, 2.776, 2.079], [5.156, 6.269, 9.062], [2.643, 5.264, 7.391], [7.862, 5.676, 0.589], [4.834, 6.371, 2.511], [8.546, 2.023, 0.544], [10.847, 0.114, 10.437], [5.647, 8.02, 6.203], [9.398, 9.784, 6.073], [10.031, 8.02, 0.125], [5.834, 2.746, 2.289], [4.824, 2.336, 7.678], [8.181, 6.339, 7.821]]}}, "run_times": ["melt and quench on the learned potential PET-MAD-S 1.6 (with VASP's single points, to correct its pressure), 6 runs (102 atoms): 6,292 to 11,550 s each on 4 vCPUs (AMD EPYC).", "r²SCAN+rVV10 relaxation in VASP, 6 runs (102 atoms): 266 to 843 s each on 16 vCPUs (AMD EPYC, Intel Xeon).", "r²SCAN response to a field in VASP, 4 runs (102 atoms): 1,581 to 3,313 s each on 16 vCPUs (AMD EPYC, Intel Xeon).", "r²SCAN+rVV10 force constants in VASP, 4 runs (102 atoms): 683 to 1,119 s each on 16 vCPUs (AMD EPYC, Intel Xeon).", "r²SCAN+rVV10 elastic constants in VASP, 6 runs (102 atoms): 831 to 1,557 s each on 16 vCPUs (AMD EPYC, Intel Xeon).", "HSE06 levels in VASP, 4 runs (102 atoms): 249 to 559 s each on 16 vCPUs (AMD EPYC, Intel Xeon).", "r²SCAN optical spectrum in VASP, 4 runs (102 atoms): 786 to 1,486 s each on 16 vCPUs (AMD EPYC, Intel Xeon)."]}